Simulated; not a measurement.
{"formula": "RbPbCrCl6", "space_group": "P312", "property": "magnetic ordering temperature, exchange couplings and magnons", "method": {"name": "r²SCAN+U+rVV10 (U = 1 eV on Cr) fit to collinear orders' energies, with a classical Monte Carlo", "program": "The DFT code and UppASD 6.0.2", "known_error": "On oxides and fluorides with a U it was mostly too low, and came within a quarter of the measured ordering temperature for 7 of 9 in our first test but only 1 of 11 in a second, where it gave 0.1 to 2 times the measured one, and it was far too high for a ferromagnetic iodide."}, "notes": ["These values belong to the calculated collinear order, which may well not be the real one, and another order would have others.", "The couplings are from the energies of collinear orders, with the relaxed crystal held. 10 runs were made, in cells of up to 36 atoms. The k-meshes have 12 to 32 points.", "The model leaves out anisotropy, which can hold a collinear order against a small gain.", "The Curie–Weiss temperature is much rougher than an ordering temperature, and can have the wrong sign where couplings compete.", "A coupling's neighbours are the number of such pairs that an atom of its first site has, on average.", "With the same couplings, quantum spins S would have mean-field and Curie–Weiss temperatures (S + 1)/S times as large as these classical ones.", "With a U the couplings and magnons may still be too strong. Classical spins order too low, which can hide that in the temperature.", "The values leave out spin–orbit coupling.", "The remaining notes are on the crystal's structure and ground state.", "In our tests on five chlorides and bromides, the gap in r²SCAN with a U was up to 1.5 eV too narrow.", "r²SCAN+U+rVV10 can choose the wrong magnetic order, or give one to a crystal that really has none."], "caution": "Some of these results are doubtful; see the notes after them.", "structure": {"cell": {"a": 6.954, "c": 6.675}, "sites": [["Rb", "1a", 0, 0, 0], ["Pb", "1d", "1/3", "2/3", 0.5], ["Cr", "1f", "2/3", "1/3", 0.5], ["Cl", "6l", 0.3952, 0.0551, 0.7093]], "relaxed_in": "r²SCAN+U+rVV10 (U = 1 eV on Cr)", "starting_structure": "a calculated one from the Alexandria database"}, "values": {"neel_temperature_K": null, "mean_field_temperature_K": null, "curie_weiss_temperature_K": -5.3, "model_keeps_the_order": false, "magnon_bandwidth_meV": null, "mean_spins_with_what_they_induce_μB": {"Cr": 3.0}, "chief_couplings": [{"pair": "Cr–Cr", "distance_Å": 6.68, "neighbours": 2, "spins": "opposed", "J_meV": -0.06}, {"pair": "Cr–Cr", "distance_Å": 6.95, "neighbours": 6, "spins": "67% opposed", "J_meV": -0.21}]}, "ground_state": {"method": "r²SCAN+U+rVV10", "program": "dft", "energy_above_hull_meV_per_atom": 75, "magnetic_order": "antiferromagnetic"}, "notes_on_the_results": {"notes": ["They are fitted to E = −Σ J e·e over pairs of unit vectors, so a positive J favours parallel spins. There are 2 couplings, out to 7.0 Å, which take in those of longer bonds. The fit misses the energies by 0.00 meV per spin, where those energies span 0.96 meV per spin.", "All of one atom's couplings add up to: Cr +0.54 meV. In such a sum each counts as positive where it favours this order. In the model, parallel spins lie 0.95 meV per spin above this order, with the structure held.", "Cooled in UppASD, the model ends in a spiral or canted state, 0.10 meV per spin below this order. That gain is 28.2% of the cooled state's energy. In that state the Cr–Cr pairs at 6.95 Å that are parallel in this order have a mean cosine of −0.50, and the Cr–Cr pairs at 6.95 Å that are opposed in this order have a mean cosine of −0.50.", "In a classical Monte Carlo (UppASD) the cooled state orders at 1.5 K, against 2.9 K in mean field. Since that state isn't the collinear order that was calculated, neither of its temperatures is given as a value."]}, "run_times": {"this_property": ["r²SCAN+U+rVV10 single point, 8 runs (spin-polarised): from 11 s (18 atoms, 16 k-points) to 44 s (36 atoms, 12 k-points) on 16 vCPUs (Intel Xeon), summing to 2.8 min.", "r²SCAN+U+rVV10 single point, 2 runs (18 atoms, 32 k-points, spin-polarised): 20 to 27 s each on 4 vCPUs (Intel Xeon).", "UppASD, classical Heisenberg Monte Carlo temperature scan with the model's ground state (2 spins and 8 couplings per cell, supercells of some thousands of spins): 22 s on 16 vCPUs (AMD EPYC).", "Together these used 53 vCPU-minutes."]}}